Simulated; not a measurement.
{"formula": "Ag3Mn(PO4)2", "space_group": "P-1", "property": "Bader charges", "method": {"name": "r²SCAN+U (U = 1.7 eV on Mn), with Bader's analysis of the density", "program": "our DFT code", "known_error": "In our tests on over 100 crystals, our DFT code's and VASP's mean charges of an element differed by 0.01 e in the median, and by about 0.3 e at most, in perchlorates, where our DFT code's match a calculation with all the electrons."}, "notes": ["A Bader charge is not an oxidation state: in a salt it's usually smaller, and in an alloy it also counts how the atoms share the space.", "Our own script averages the atoms' charges, and gives any maximum of the density on a bond between two like atoms of a non-metal or metalloid to those atoms.", "The remaining notes are on the crystal's structure and ground state.", "In our tests on oxides, the gap in r²SCAN with a U missed measured ones by 0.5 eV on average, and was about as often too wide as too narrow.", "r²SCAN+U can choose the wrong magnetic order, or give one to a crystal that really has none."], "values": {"mean_charges_e": {"Ag": 0.67, "Mn": 1.96, "P": 3.87, "O": -1.46}, "mean_basin_volumes_Å3": {"Ag": 17.8, "Mn": 8.0, "P": 2.7, "O": 12.9}}, "structure": {"cell": {"a": 4.773, "b": 5.228, "c": 7.63, "alpha": 83.41, "beta": 85.23, "gamma": 64.31}, "sites": [["Ag", "1a", 0, 0, 0], ["Ag", "2i", 0.3697, 0.3561, 0.1433], ["Mn", "1b", 0, 0, 0.5], ["P", "2i", 0.3537, 0.3035, 0.7011], ["O", "2i", 0.1884, 0.2274, 0.5684], ["O", "2i", 0.2189, 0.2726, 0.8909], ["O", "2i", 0.2935, 0.9079, 0.2976], ["O", "2i", 0.3183, 0.6111, 0.6642]], "relaxed_in": "r²SCAN+U (U = 1.7 eV on Mn)", "starting_structure": "a guess, made by putting other elements into another crystal's structure, and relaxing or resizing it with learned potentials"}, "ground_state": {"method": "r²SCAN+U", "program": "our DFT code", "energy_above_hull_meV_per_atom": 0, "magnetic_order": "antiferromagnetic"}, "run_times": {"this_property": ["Our DFT code, r²SCAN+U single point with Bader charges (28 atoms, 112 k-points, spin-polarised): 44 s on 16 vCPUs (AMD EPYC)."]}}